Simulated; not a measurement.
{"formula": "HgPSe2S", "space_group": "P-1", "property": "effective masses", "method": {"name": "r²SCAN+rVV10 without spin–orbit coupling or phonons, as the bare bands' conductivity masses, averaged over each edge's carriers at 300 K", "program": "The DFT code and BoltzTraP2 26.3.1", "known_error": "In our tests against HSE06 with spin–orbit coupling, r²SCAN's mean masses were 8% off for the electrons of 12 semiconductors and 13% off for the holes of nine, which were mostly too light."}, "notes": ["A carrier's mass is the harmonic mean over directions.", "The distance to the next band is the least at one k-point, among the states within 0.1 eV of the edge.", "Coordinates of k are in the reciprocal axes of the conventional cell.", "The remaining notes are on the crystal's structure and ground state.", "The gap in r²SCAN+rVV10 is typically 20 to 30% too narrow, by our tests."], "caution": "The crystal's structure or ground state is in some doubt; see the notes after the results.", "structure": {"cell": {"a": 6.336, "b": 6.812, "c": 7.271, "alpha": 97.77, "beta": 104.84, "gamma": 117.86}, "sites": [["Hg", "2i", 0.1453, 0.2873, 0.5082], ["P", "2i", 0.4397, 0.9426, 0.3299], ["Se", "2i", 0.2615, 0.7776, 0.7439], ["Se", "2i", 0.5761, 0.3914, 0.7526], ["S", "2i", 0.1013, 0.9012, 0.2005]], "relaxed_in": "r²SCAN+rVV10", "starting_structure": "a calculated one from the Open Quantum Materials Database"}, "values": {"electron_mass_mₑ": 0.45, "electron_masses_by_direction_mₑ": {"at 16° from the normal to the bc plane": 0.3, "at 18° from b": 0.43, "at 18° from c": 0.98}, "electron_density_of_states_mass_mₑ": 0.5, "effective_density_of_conduction_states_at_300_K_per_cm3": 8.9e+18, "conduction_bottom_at": "Γ", "distance_to_the_next_conduction_band_eV": 0.77, "hole_mass_mₑ": 0.81, "hole_masses_by_direction_mₑ": {"at 19° from [1−1−1]": 0.44, "at 15° from [101]": 1.3, "at 11° from the normal to the ac plane": 1.6}, "hole_density_of_states_mass_mₑ": 0.89, "effective_density_of_valence_states_at_300_K_per_cm3": 2.1e+19, "valence_top_at": "zone-boundary point k = (0, 0, 0.5)", "distance_to_the_next_valence_band_eV": 0.44}, "ground_state": {"method": "r²SCAN+rVV10", "program": "dft", "energy_above_hull_meV_per_atom": 0, "magnetic_order": "none"}, "notes_on_the_results": {"notes": ["The remaining notes are on the crystal's structure and ground state.", "The crystal's relaxation moved far from the starting structure."]}, "run_times": {"this_property": ["r²SCAN+rVV10 single point with band energies, 5 runs (10 atoms, 48 k-points): from 7 s (bands at 106 k-points) to 24 s (bands at 305 k-points) on 16 vCPUs, summing to 92 s.", "BoltzTraP2, band interpolation and Boltzmann transport (10 atoms, 4 bands, 631 irreducible k-points): 8 s on 4 vCPUs (AMD EPYC).", "Together these used 25 vCPU-minutes."]}}